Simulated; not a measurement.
{"formula": "Ho2CoIn8", "space_group": "P4/mmm", "property": "Bader charges", "method": {"name": "r²SCAN, with Bader's analysis of the density", "program": "our DFT code", "known_error": "In our tests on ten compounds of lanthanides with 4f in the core, our DFT code's charge on the lanthanide was 0.03 to 0.08 e higher than VASP's, and no other element's differed by more."}, "notes": ["Sites are numbered by element in the order of the structure's list, and are given only where an element's atoms differ by 0.05 e or more.", "A Bader charge is not an oxidation state: in a salt it's usually smaller, and in an alloy it also counts how the atoms share the space.", "Our own script averages the atoms' charges, and gives any maximum of the density on a bond between two like atoms of a non-metal or metalloid to those atoms.", "Electrons between the atoms, as in an electride, count as an atom's unless the density has a maximum there.", "The remaining notes are on the crystal's structure and ground state.", "Ho is calculated as trivalent, with its 4f electrons held in the core, so their moment and levels are left out. Its PAW file is pslibrary's, regenerated with an added f projector that was set by agreement with VASP."], "caution": "The crystal's structure or ground state is in some doubt; see the notes after the results.", "structure": {"cell": {"a": 4.549, "c": 12.038}, "sites": [["Ho", "2g", 0, 0, 0.307], ["Co", "1a", 0, 0, 0], ["In", "2e", 0, 0.5, 0.5], ["In", "2h", 0.5, 0.5, 0.3065], ["In", "4i", 0, 0.5, 0.1192]], "relaxed_in": "r²SCAN", "starting_structure": "a calculated one from the Materials Project"}, "values": {"mean_charges_e": {"Ho": 1.36, "Co": -0.48, "In": -0.28}, "charges_of_unlike_sites_e": {"In1": -0.43, "In2": -0.49, "In3": -0.1}, "mean_basin_volumes_Å3": {"Ho": 17.8, "Co": 15.7, "In": 24.7}}, "ground_state": {"method": "r²SCAN", "program": "our DFT code", "energy_above_hull_meV_per_atom": 0, "magnetic_order_without_4f_moments": "antiferromagnetic", "kind_of_order_is_decided_in_this_method": false}, "notes_on_the_results": {"notes": ["The remaining notes are on the crystal's structure and ground state.", "The magnetic order is undecided, since the lowest states are too close to rank with confidence. Only some starts reach its moments, and DFT often gives such a metal moments that the real one lacks, so this one's may not be real."]}, "run_times": {"this_property": ["Our DFT code, r²SCAN single point with Bader charges (22 atoms, 200 k-points, spin-polarised): 87 s on 16 vCPUs (AMD EPYC)."]}}